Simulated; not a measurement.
{"series": "NH3* → NH2* + H* on Rh(211)", "what_changes": "the layer that covers the face", "about": "These values are gathered from the members' own records, and the series may have further members that aren't given here. A pair of members is compared in the methods that have both. The methods disagree on it if two put it in opposite orders, each by more than any stated margin, and it's otherwise too close to tell if one is within that margin. Signs are counted likewise. A percentage is null where the mean size is within the margin. Agreement between methods doesn't show that they're right.", "quantities": [{"quantity": "the top above the free molecule, in eV", "methods_and_checks": ["Plane-wave PAW DFT. rev-vdW-DF2 made the structures and vibrations, from starts that learned potentials proposed, and r²SCAN+rVV10, optB88-vdW and RPBE are single points on those structures. optB88-vdW is close kin to rev-vdW-DF2, so their agreement shows little. RPBE has no dispersion, so it binds large fragments too weakly, to the slab and to each other. A star marks what is adsorbed. Energies are electronic, with no zero-point energy unless they say so. PET-MAD ran with D3 dispersion. A covered cell keeps its whole layer, and no barrier to getting through that is counted. Against 15 barriers of small molecules on Ru, Rh, Ir and NiAl, derived from measurements (three are those of functionals that match molecular beams, one of them RPBE), the mean absolute error was 0.41 eV (46% of the mean size) in rev-vdW-DF2, 0.50 (55%) in r²SCAN+rVV10, 0.35 (39%) in optB88-vdW and 0.16 (18%) in RPBE. On average rev-vdW-DF2 put the 7 from the gas 0.56 eV (77%) too low, the 5 splittings on the surface 0.29 eV (31%) too low and the 3 recombinations 0.28 eV (22%) too high. In rev-vdW-DF2, 29 differences between them of over 0.2 eV (0.87 on average) were 58% off, and 86% had the right sign. So rev-vdW-DF2 missed our pass mark (0.2 eV and 25%, with differences under 50% off and 85% right in sign). RPBE met it. Trends between faces are barely tested. No measured case had a halogen, a precursor or a large ligand, or was on Mo or a silicide. That check is of clean faces. Among spectators only two values were checked, water's binding among O on Ru and CO's barrier to burning among O on Rh (with 0.44 of a layer, against the measured 0.5), and the mean absolute error was 0.18 eV (20% of the mean size) in rev-vdW-DF2, 0.33 (37%) in r²SCAN+rVV10, 0.18 (21%) in optB88-vdW and 0.27 (30%) in RPBE. These are too few for a pass."], "members": [{"member": "none", "rev-vdW-DF2": -0.34, "r²SCAN+rVV10": -0.47, "optB88-vdW": -0.29, "RPBE": 0.26}, {"member": "(Cp)*, 3 in the cell, or 1.7 a nm² (Cp is cyclopentadienyl, C5H5)", "note": "Its own record lists doubts.", "rev-vdW-DF2": -0.18, "r²SCAN+rVV10": -0.31, "optB88-vdW": -0.14, "RPBE": 0.43}, {"member": "(EtCp)*, 3 in the cell, or 1.7 a nm² (EtCp is ethylcyclopentadienyl, C7H9)", "note": "Its own record lists doubts.", "rev-vdW-DF2": -0.04, "r²SCAN+rVV10": -0.17, "optB88-vdW": 0.02, "RPBE": 0.69}, {"member": "(MeCp)*, 3 in the cell, or 1.7 a nm² (MeCp is methylcyclopentadienyl, C6H7)", "note": "Its own record lists doubts. ", "rev-vdW-DF2": -0.03, "r²SCAN+rVV10": -0.17, "optB88-vdW": 0.01, "RPBE": 0.82}, {"member": "acac*, 3 in the cell, or 1.7 a nm² (acac is acetylacetonate, C5H7O2)", "note": "Its own record lists doubts.", "rev-vdW-DF2": -0.25, "r²SCAN+rVV10": -0.38, "optB88-vdW": -0.22, "RPBE": 0.39}, {"member": "hfac*, 3 in the cell, or 1.7 a nm² (hfac is hexafluoroacetylacetonate, C5HO2F6)", "note": "Its own record lists doubts. ", "rev-vdW-DF2": -0.48, "r²SCAN+rVV10": -0.57, "optB88-vdW": -0.45, "RPBE": 0.18}, {"member": "CH2CHCH2*, 3 in the cell, or 2.8 a nm²", "rev-vdW-DF2": 0.38, "r²SCAN+rVV10": 0.28, "optB88-vdW": 0.42, "RPBE": 1.23}, {"member": "Cl*, 6 in the cell, or 5.6 a nm²", "note": "Its own record lists doubts. ", "rev-vdW-DF2": 0.23, "r²SCAN+rVV10": 0.08, "optB88-vdW": 0.31, "RPBE": 1.05}, {"member": "NH*, 10 in the cell, or 9.4 a nm²", "rev-vdW-DF2": 0.68, "r²SCAN+rVV10": 0.64, "optB88-vdW": 0.59, "RPBE": 1.24}], "agreement": {"margin": 0.05, "all methods but RPBE": {"on_each_member's_sign": {"agree": 7, "disagree": 0, "too_close_to_tell": 2}, "on_each_pair's_order": {"agree": 35, "disagree": 0, "too_close_to_tell": 1}}, "all methods": {"on_each_member's_sign": {"agree": 3, "disagree": 6}, "on_each_pair's_order": {"agree": 33, "disagree": 0, "too_close_to_tell": 3}}, "r²SCAN+rVV10 against rev-vdW-DF2": {"on_each_member's_sign": {"agree": 7, "disagree": 0, "too_close_to_tell": 2}, "on_each_pair's_order": {"agree": 35, "disagree": 0, "too_close_to_tell": 1}, "mean_difference": -0.116, "mean_absolute_difference_as_percent_of_the_mean_size": 39.8, "mean_absolute_difference_in_changes_between_members_as_percent_of_their_mean_size": 8.2}, "optB88-vdW against rev-vdW-DF2": {"on_each_member's_sign": {"agree": 7, "disagree": 0, "too_close_to_tell": 2}, "on_each_pair's_order": {"agree": 35, "disagree": 0, "too_close_to_tell": 1}, "mean_difference": 0.0311, "mean_absolute_difference_as_percent_of_the_mean_size": 17.6, "mean_absolute_difference_in_changes_between_members_as_percent_of_their_mean_size": 10.2}, "RPBE against rev-vdW-DF2": {"on_each_member's_sign": {"agree": 3, "disagree": 4, "too_close_to_tell": 2}, "on_each_pair's_order": {"agree": 33, "disagree": 0, "too_close_to_tell": 3}, "mean_difference": 0.702, "mean_absolute_difference_as_percent_of_the_mean_size": 242.1, "mean_absolute_difference_in_changes_between_members_as_percent_of_their_mean_size": 30.6}}}]}